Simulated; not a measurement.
{"formula": "Ca2LaTaO6", "space_group": "Pc", "property": "lattice thermal conductivity", "of": {"temperature_K": 600}, "method": {"name": "the phonons' Boltzmann equation with three-phonon, four-phonon and isotope scattering, and wave-like tunnelling between branches, on forces from r²SCAN", "program": "The DFT code, phono3py 4.13 and FourPhonon 1.3, with our own scripts for the force constants", "known_error": "In our tests near 300 K, some in PBEsol, crystals that were too anharmonic for this method or had imaginary modes came out at 0.3 to 4 times the measured value."}, "notes": ["The crystal is taken as perfectly ordered, and any mixing of its elements on one kind of site, as in a solid solution, would usually lower the conductivity, and greatly if their masses differ widely.", "An element's sites are numbered in the order in which the structure lists them.", "Wavevectors q are in the reciprocal axes of the conventional cell.", "The values leave out spin–orbit coupling.", "The remaining notes are on the crystal's structure and ground state.", "In a wide-gap oxide of Ti, V, Nb, Ta, Mo or W, the gap in r²SCAN is typically 0 to 15% below the measured edge of absorption, by our tests."], "caution": "Some of these results are doubtful; see the notes after them.", "values": {"conductivity_W_per_m_K": null}, "structure": {"cell": {"a": 5.661, "b": 5.901, "c": 9.926, "beta": 124.64}, "sites": [["Ca", "2a", 0, 0.1954, 0], ["Ca", "2a", 0.2287, 0.2478, 0.7458], ["La", "2a", 0.4611, 0.3029, 0.4909], ["Ta", "2a", 0.7268, 0.2476, 0.2435], ["O", "2a", 0.0669, 0.068, 0.2984], ["O", "2a", 0.3899, 0.4278, 0.1931], ["O", "2a", 0.4829, 0.0307, 0.6759], ["O", "2a", 0.6167, 0.2979, 0.0162], ["O", "2a", 0.8459, 0.1951, 0.4742], ["O", "2a", 0.9691, 0.4708, 0.8132]], "relaxed_in": "r²SCAN", "starting_structure": "a calculated one from the Materials Project"}, "ground_state": {"method": "r²SCAN", "program": "dft", "energy_above_hull_meV_per_atom": 0, "magnetic_order": "none"}, "notes_on_the_results": {"notes": ["The conductivity isn't settled, since at 600 K the calculated widths of its phonons are on average 11.2% of their frequencies, and we trust this perturbation theory only up to 8%. Without four-phonon scattering, whose calculated rates are unsure once they are so high, the mean width would be 7.1%. The fitted force constants give no imaginary phonon.", "The solution itself came to 1.28 W/(m K), as a mean over directions. That and the figures below may be far off, and count as no values. In our tests, crystals that were too anharmonic mostly came out at 0.4 to 0.9 times their measured conductivities, but CuI at 4 times. The force constants were fitted to the forces in 142 randomly displaced supercells, with Born charges found by perturbation theory with r²SCAN.", "By direction, the solution came to 1.33 W/(m K) along a, 1.21 along b and 1.30 along c.", "The heat capacity is 2.86 MJ/(m³ K). In displacements as large as classical thermal motion's, the cubic forces are 21% of the harmonic ones. The strongest bonds set that figure, which says little of a loosely held atom. Over all the modes, most of which carry little heat, the phonons' widths are on average 11.2% of their frequencies, and would be 7.1% without four-phonon scattering. Four-phonon collisions make 28% of the scattering of those that carry the heat.", "Half of the heat is carried by phonons below 48 cm⁻¹, and nine tenths below 288, in a spectrum that reaches 757 and whose widest gap runs from 681 to 751. Half is carried by free paths of over 8.9 nm, in modes that hold 0.27% of the heat capacity. Half is carried by phonons that are faster than 3.0 km/s, and half by those that live longer than 3.4 ps. These medians follow whichever modes still carry the heat, so more scattering can raise them.", "By frequency, in steps of 50 cm⁻¹ from zero, the shares of the heat are 61, 18, 4, 3, 3, 3, 3 and 2%, with 4% above 400. By branch, counted from the lowest at each wavevector, the first 6 carry 22, 31, 22, 1, 1 and 1%, and the other 54 together 22%.", "These are the 8 modes with the largest shares of the heat on this mesh of 315 wavevectors, each with its number of equivalent wavevectors, its frequency, speed and lifetime, and their joint share: branch 3 at q = (0, 0, 1/5), ×2, 48 cm⁻¹, 5.5 km/s, 5.5 ps, 5.5%; branch 3 at q = (1/9, 0, 0), ×2, 48 cm⁻¹, 5.6 km/s, 4.8 ps, 5.0%; branch 3 at q = (1/9, 0, −1/5), ×2, 45 cm⁻¹, 5.7 km/s, 4.3 ps, 4.3%; branch 1 at q = (0, 1/7, 0), ×2, 26 cm⁻¹, 3.0 km/s, 11 ps, 3.9%; branch 2 at q = (1/9, 1/7, −1/5), ×4, 35 cm⁻¹, 3.0 km/s, 6.3 ps, 3.4%; branch 2 at q = (1/9, 1/7, 0), ×4, 39 cm⁻¹, 3.1 km/s, 5.6 ps, 3.3%; branch 2 at q = (0, 1/7, 1/5), ×4, 39 cm⁻¹, 3.0 km/s, 5.7 ps, 3.0%; branch 2 at q = (0, 1/7, 0), ×2, 28 cm⁻¹, 3.4 km/s, 6.7 ps, 2.9%. The modes nearest Γ also stand for the longer waves that the mesh misses, so their shares, and those of the lowest frequencies, depend on the mesh. The four-phonon rates are sampled at random, so the lifetime and share of a mode that is scattered mostly that way can be far off.", "It would be 20% higher without four-phonon scattering, the same with one isotope of each element, and the same by relaxation times, which treat every collision as resisting the flow. Tunnelling between modes gives 60% of it, or 0.77 W/(m K), which is left out of the shares of the heat above. Our own correction for the longest sound waves, which phono3py's mesh samples poorly, gives 9% of the conductivity. In grains of 100 nm, whose walls scatter every phonon, it is 1.21 W/(m K), or 95% as much. That includes 0.77 W/(m K) of tunnelling, which was calculated again with the walls' scattering added to the modes' widths. Of the heat in those grains, tunnelling aside, half is carried below 48 cm⁻¹ and nine tenths below 306, and the lowest three branches carry 71%. With tunnelling, the conductivity within such a grain is 1.25 W/(m K) along a, 1.15 along b and 1.23 along c. Tunnelling isn't calculated again for the mean values without four-phonon scattering and with one isotope of each element, but is held at 0.77 W/(m K).", "By the fitted force constants, the lowest optical mode at Γ is 71 cm⁻¹, moving the atoms mostly along a, with 44% of its kinetic energy on Ta, 35% on La and 17% on O; and the lowest mode of the waves that double the cell, at q = (1/2, 1/2, 1/2), is 57 cm⁻¹, with 37% of its kinetic energy on La, 24% on Ta, 22% on O and 18% on Ca (14% on Ca1). A mode can be low because its atoms are heavy, so these shares needn't show which atom is held most loosely.", "At 600 K its phonons are strongly damped. Heat then also shifts their frequencies, which is left out, and can change the value by a third or more.", "A separate calculation of its harmonic spectrum, by frozen waves, found no imaginary mode at its own wavevectors."]}, "run_times": {"this_property": ["Drawing of randomly displaced supercells: 3 s on 4 vCPUs (AMD EPYC).", "r²SCAN single point, 144 runs: from 8 s (60 atoms, 6 k-points) to 30 s (80 atoms, 2×2×2 k-mesh) on 16 vCPUs, summing to 37 min.", "r²SCAN single point, 2 runs (60 atoms, 4 k-points): 20 s each on 4 vCPUs (AMD EPYC).", "r²SCAN DFPT permittivity and Born charges with their ground state (20 atoms, 36 k-points, further k-points of its own for the field's response): 59 s on 4 vCPUs (Intel Xeon Platinum 8124M).", "phono3py and FourPhonon, phonon Boltzmann transport with three-phonon scattering and randomly sampled four-phonon processes, after a fit of force constants to given forces (20 atoms, 315 three-phonon q-points): 14 min on 16 vCPUs (AMD EPYC).", "Together these used 14 vCPU-hours."]}}